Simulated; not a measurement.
{"formula": "AgMg2InSe4", "space_group": "Cm", "property": "point defect", "of": {"defect": "In on Mg's site", "site": ["Mg", "2a", 0.2277, 0, 0.5757]}, "method": {"name": "HSE06 supercell at one k-point, with the atoms held where r²SCAN+rVV10 left them after a search in PBEsol, and corrected for its size", "program": "VASP 6.6.1, with our DFT code for the band gap and the permittivities, and pydefect 0.10.1 for the correction"}, "notes": ["Charges from +1 to −1 were calculated, in a supercell of 48 atoms whose images lie 10.1 Å apart. There, at one mean-value k-point, away from Γ, VASP relaxed 13 defect structures with PBEsol, and then, with r²SCAN+rVV10, the best at each charge that the defect held. A relaxation stops, often at its first step in the second functional, once it is predicted to gain under 4 meV more in the first or 8 meV in the second, and that gain is counted. One that runs out of steps may have up to 50 meV left. The size correction (after Kumagai and Oba) uses a static permittivity of 8.3 to 9.8 by axis. Of two sites it is on the one that is lowest at a charge of +1, by 0.04 eV in PBEsol. Its other charges were started only there, and on another site its levels may differ.", "Only the nearest neighbours are listed, so longer bonds may be left out.", "A shallow level's depth isn't the hybrid's own, since the model takes its mass and permittivity from the study in r²SCAN.", "The remaining notes are on the crystal's structure and ground state.", "r²SCAN+rVV10 puts Cu's and Ag's filled d levels too high, so such a compound's gap is typically 0.6 to 1.1 eV too narrow, and can close."], "caution": "Some of these results are doubtful; see the notes after them.", "structure": {"cell": {"a": 15.444, "b": 4.238, "c": 7.34, "beta": 117.11}, "sites": [["Ag", "2a", 0, 0, 0], ["Mg", "2a", 0.2277, 0, 0.5757], ["Mg", "2a", 0.7388, 0, 0.0929], ["In", "2a", 0.4761, 0, 0.52], ["Se", "2a", 0.1876, 0, 0.2022], ["Se", "2a", 0.413, 0, 0.7843], ["Se", "2a", 0.6687, 0, 0.6945], ["Se", "2a", 0.9296, 0, 0.2799]], "relaxed_in": "r²SCAN+rVV10", "starting_structure": "a calculated one, made by putting other elements into a structure from the Materials Project or the Crystallography Open Database and relaxing it with the learned potential PET-OMat"}, "values": {"host_band_gap_eV": 1.16, "stable_charges": [1, 0], "transition_levels": [{"charges": "+1/0", "above_valence_band_eV": 1.13, "below_conduction_band_eV": 0.03, "kind": "shallow donor"}]}, "ground_state": {"method": "r²SCAN+rVV10", "program": "our DFT code", "energy_above_hull_meV_per_atom": 36, "magnetic_order": "none"}, "notes_on_the_results": {"notes": ["VASP then ran HSE06 on two of the defect's structures and on the perfect cell, with the atoms held. Those are the states that were stable in r²SCAN or might become so, and the hybrid hasn't tested any other charge. The valence-band top is the perfect cell's highest level, moved by r²SCAN's step from its k-point to the true top, and the gap of 1.2 eV is HSE06's by our DFT code.", "As the Fermi level rises through the gap, the defect's charge goes from +1 to 0. (+1/0) is shallow: no deeper state of its electron was found, and a hydrogen-like model with a calculated band mass of 0.16 free-electron masses binds it by roughly 0.027 eV. No negative state was found to be stable in the gap.", "Counting from the valence-band top, the study from r²SCAN+rVV10's energies, in the same gap, has (+1/0) shallow, about 0.027 eV from the conduction-band bottom by a hydrogen-like model.", "At a charge of +1, it has 4 Se at 2.57 to 2.65 Å, where Mg had 4 Se at 2.52 to 2.61 Å.", "In HSE06 some of the charge is in a band at a charge of 0, so that state is left out.", "At a charge of −1 the extra electrons spread widely from each of the search's usual starting structures that settled in PBEsol, whose conduction band lies too low. So four distorted starting structures were relaxed again at a k-point where that band lies 0.41 eV higher. The lowest structure that kept those electrons localised was relaxed in r²SCAN+rVV10 at the usual k-point, and kept them there too.", "These further numbers aren't settled. A state at a charge of 0 isn't counted, since some of the charge is in a band. If it is counted, then by HSE06's own states, at +1 and 0, (+1/0) lies 0.58 eV inside the conduction band. The energy of so spread an electron depends on the cell. At its one k-point, the perfect crystal's lowest empty level lies 0.91 eV above the conduction-band bottom, and the electron gains up to 0.10 eV by exchange with itself."], "on_the_method": {"known_error": "This sort of defect wasn't checked systematically, but donors' levels deeper than 0.1 eV were 0.3 eV from measured ones on average, and anion vacancies' 0.5 eV."}}, "run_times": {"this_property": ["Our DFT code, r²SCAN single point, 2 runs (8 atoms): 10 s (48 k-points) and 22 s (200 k-points) on 4 vCPUs (AMD EPYC).", "Our DFT code, r²SCAN single point with band energies (8 atoms, 120 k-points, bands at 146 k-points): 12 s on 16 vCPUs (AMD EPYC).", "Our DFT code, r²SCAN single point with band energies (8 atoms, 120 k-points, bands at 21 k-points): 20 s on 4 vCPUs (AMD EPYC).", "Our DFT code, HSE06 single point with band energies (8 atoms, 80 k-points, bands at 1 k-point): 86 s on 16 vCPUs (AMD EPYC).", "Our DFT code, r²SCAN single point with band energies (8 atoms, 108 k-points, bands at 4 k-points): 17 s on 4 vCPUs (AMD EPYC).", "Our DFT code, r²SCAN DFPT Γ-point phonons, permittivity and Born charges with their ground state (8 atoms, 200 k-points, further k-points of its own for the field's response): 2.0 min on 16 vCPUs (AMD EPYC).", "pydefect, finite-size charge corrections, 21 runs: 2 to 4 s each on 4 vCPUs (AMD EPYC), summing to 56 s.", "Its runs, timed or not, include those on the perfect crystal, and the semilocal search for the defect's structures."]}}